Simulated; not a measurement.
{"title": "A matched pair for the selective deposition of Ru: RuO₄, with BuPO₃H₂ as the inhibitor, on TiN(100) and on SiO₂", "precursor": "RuO₄ [ruthenium tetroxide]", "inhibitor": "BuPO₃H₂ [butylphosphonic acid]", "co-reactant": "H₂ [hydrogen]", "series": ["Selective deposition: each precursor, after BuPO₃H₂ [butylphosphonic acid], on two surfaces. The first is bare TiN(100), and the second is amorphous SiO₂ with 4.1 OH per nm²", "Selective deposition: RuO₄ [ruthenium tetroxide], after each inhibitor, on two surfaces. The first is bare TiN(100), and the second is amorphous SiO₂ with 4.1 OH per nm²"], "method": "Plane-wave PAW DFT, on periodic slabs. Learned potentials quenched any glass and proposed the poses and paths, and r²SCAN+rVV10 refined the lowest, so it gives the structures, bond lengths and charges. The other functionals' energies are single points on those structures, with hybrids only where the slab has a gap. A lower pose or path may exist, and only a few sorts of first reaction were searched. On a layer those were up to three sorts at what is left of the surface, and one attack on the inhibitor.", "known_errors": "Such calculations failed our test of whether they predict a measured selectivity. A kinetic rule, which we fixed beforehand, turned their energies into a call of growth on one surface, on the other, or with no selectivity. It was right for 22 of 50 published cases (44%), where always saying “no selectivity” is right for 25. Of the 25 selective cases it got 6 and had 3 backwards, and it called 9 of the other 25 selective. Where all the functionals agreed it was right for 19 of 38. On 24 further cases it got 11, as does that same guess. This tests the slabs, the energies and that rule together, and says nothing of any one energy's accuracy. The simpler comparisons of rates that are given here weren't tested themselves, and neither they nor the methods' agreement should be read as a forecast of whether or where a film grows. Each surface is one small, ideal patch, which is taken to stay as it is. A rate is that of the most reactive site that was found, however scarce, so a face with few such sites can seem as reactive as one with many. Steps, grain boundaries, dirt, later reactions, the precursor's decomposition in the gas and the growth of nuclei are left out, so a ratio of first steps' rates isn't a film's selectivity. This method's transition states missed our check against measurements: r²SCAN+rVV10 put 18 of 19, mostly of small molecules on silicon and metals, lower against the gas than experiments do, and was off by 0.38 eV on average (76% of their mean size, or 3.7 decades in a rate at 250 °C), and rev-vdW-DF2 by 0.30 eV (59%). A second check judged r²SCAN+rVV10's mean errors by pass marks that we fixed beforehand. Its measurements are mostly of small molecules, and its desorptions mostly of weakly bound ones, near 200 K. The 55 free-energy barriers to desorption from metals were 22% off, mostly too high, which passes, but is no better than guessing one value for all (rev-vdW-DF2 was 30% off, mostly too low, and misses). Without Au and Ag r²SCAN+rVV10's error is 32%, which would miss. The 31 on bare oxides and graphite were 18% off, which passes (rev-vdW-DF2 was 29% off, and misses). The 20 prefactors of desorption were 1.5 decades off, mostly too high, which only just passes, but is no better than guessing one value for all. The 16 free-energy barriers to a first reaction on metals were 26% off, mostly too low, which misses (rev-vdW-DF2 was 26% off, mostly too low, and misses). The 14 free-energy barriers to a layer's decomposition on metals were 51% off, mostly too high, which misses, and is no better than guessing one value for all (rev-vdW-DF2 was 50% off, and misses). The worst was four times too high, in a perfect layer that left its fragments no free site, and 3 more layers gave no value. The 10 chances that a precursor reacts at a collision were 4.2 decades off, too high in 8, which misses, and is no better than guessing one value for all (rev-vdW-DF2 was 4.0 decades off, too high in 8, and misses). About half of those references are our estimates from the dose that saturates a face, whereas the calculation is for its best site. The 12 chances that H₂ or CH₄ reacts at a collision with a metal were 1.6 decades off, too high in 12, which passes (rev-vdW-DF2 was 1.0 decades off, too high in 10, and passes). The 43 full layers' densities were 27% off, which misses. On metals the outcome was right for 42 of 43 molecules that react on heating, and 18 of 27 that leave whole, which misses. Another 5 of its slowest cases hadn't ended. No rate was checked for a precursor of Mo, Ru or Hf, on a native oxide, or for any precursor on a layer. The SiO₂ slab isn't in its lowest form. The values here count from the slab as it was prepared, unless they say otherwise.", "definitions": "Energies are electronic ones, in eV, with no zero-point term. A binding energy, a top and a reaction energy count from the surface and the molecule apart, and are negative where they lie lower. A reaction's top is its highest saddle, or what stands in for one, and its products may lie higher still. Its barrier is that top above the whole molecule's bound state, as it's given. No barrier was searched between that state and the gas or a path's start, so the desorption barrier is taken as the binding's size. A reaction's values are those of the site where its path was followed, and its product may lie lower at another. A table of the fastest reaction's rates takes each method's own fastest at each temperature. But on a layer each reaction's way in from the gas was followed too, and gives the top where it's the harder step. A layer's loss counts from the intact layer, with any co-reactant apart. It's that of one of the better-held molecules, so a weaker one may go sooner, and the last ones later. A method that has no value for it is given r²SCAN+rVV10's in the fates. Those and the uptakes are a freshly dosed layer's, before any co-reactant. A star marks what is bound to the surface, and ·H a molecule or ligand that has taken up a hydrogen.", "rates": {"about": "Rates are by transition-state theory, from each named method's energies on r²SCAN+rVV10's structures, with a value for each temperature. The spread is the range of the methods' logarithms. rev-vdW-DF2 and optB88-vdW are close kin, so their agreement shows little. Gases are ideal, with their translation, rigid rotation, symmetry number and spin. Calculated vibrations are r²SCAN+rVV10's harmonic ones, of the whole molecule and of the surface's light atoms that it engages. A small imaginary one counts as real, and any under 50 cm⁻¹ is raised to that. Vibrations from the clean face are r²SCAN+rVV10's harmonic ones for the same sort of state without the inhibitor, so they leave out any entropy that crowding takes. Estimated vibrations come from a rule of ours, which turns a gas's rigid motions into soft vibrations and is fitted to calculated ones, so their prefactors are only typical ones. On 919 calculated states, most of them outside that fit, it misses the free energy's thermal part by 12% on average (about 13-fold in a rate at 280 °C), and by far more with bulky ligands, so it's shifted to match a like calculated state where there is one. Every site is taken to cover 0.2 nm², to match the calculated one, to ignore its neighbours and to trap each molecule that strikes it while it's empty. Desorption follows from that by detailed balance. “At once” marks a constant over kT/h, about 10¹³ s⁻¹, where this theory fails and no spread is given. A reaction's rate is how fast an unreacted site is converted for good, if that were its only reaction. A product can fall back until its by-product leaves, or until a further step uses it up, which is assumed to take a second. Only the time that a site spends unreacted is counted, so a rate can exceed that step's. A reaction with no barrier, whose product lies below the bound molecule, is taken straight from the gas, with no wait as that molecule, so its rate is an upper limit. A layer's group that leaves as a molecule counts as lost only once it's in the gas. An H atom that splits off an arriving molecule on a metal is assumed not to return. The rate includes the wait for a molecule, so it can't exceed the collisions, and methods that all reach that limit may still differ on the barrier. Tunnelling, other conformers and a weakly bound molecule's free gliding are left out, so the spread isn't the whole error. These are single steps on an ideal face, and not rates of growth.", "celsius": [150, 250, 350], "pressures_Pa": {"precursor": 10, "inhibitor": 100, "co-reactant": 100}}, "surfaces": {"TiN(100)": {"is": "bare TiN(100)", "work_function_eV": {"r²SCAN+rVV10": 2.79}}, "SiO₂": {"is": "amorphous SiO₂ with 4.1 OH per nm²", "note": "This is one patch of 1.5 nm² of one glass, whose sites differ from each other and from other patches'. It has strained small rings, and hollows about 5 Å deep.", "slab's_band_edges_from_the_vacuum_eV": {"r²SCAN+rVV10": {"highest_filled": -8.15, "lowest_empty": -1.93}, "HSE06-D3(BJ)": {"highest_filled": -9.09, "lowest_empty": -1.75}}}}, "precursor_on_the_clean_surfaces": {"TiN(100)": {"doubts": ["Some of these results are doubtful; see the notes after them."], "whole_molecule": {"held_by": "4 bonds between its O and the face's Ti and 1 bond between its Ru and the face's N", "shortest_distances_Å": {"its O to the face's Ti": 1.73, "its Ru to the face's N": 1.98}, "its_most_stretched_bond": "Ru–O, by 22%", "bader_charge_of_the_bound_molecule_e": -2.63, "binding_energy_eV": {"r²SCAN+rVV10": -8.75, "rev-vdW-DF2": -7.29, "optB88-vdW": -7.72, "spread": "1.46 eV (17%)"}, "vibrations": "calculated", "desorption": {"log10_prefactor_per_second_at_250_C": 17.5, "log10_rate_constant_per_second": {"r²SCAN+rVV10": [-85.8, -66.1, -52.7], "rev-vdW-DF2": [-68.4, -51.9, -40.8], "optB88-vdW": [-73.5, -56.1, -44.3], "spread": [17.4, 14.2, 11.9]}}}, "fastest_reaction_by_r²SCAN+rVV10_at_250_C": {"equation": "RuO₄ → RuO₂* + O* + O*, in which further bonds part too", "doubts": ["Some of these results are doubtful; see the notes after them."], "sort": "scission of its Ru–O bond", "lengths_at_its_top_Å": {"Ru–O, parting": 2.93}, "bader_charge_of_the_gas's_atoms_at_its_end_e": -3.13, "reaction_energy_eV": {"r²SCAN+rVV10": -7.85, "rev-vdW-DF2": -6.43, "optB88-vdW": -6.95, "spread": "1.42 eV (18%)"}, "vibrations": "calculated", "log10_prefactor_per_second_at_250_C": 12.9, "notes_on_the_results": {"doubts": ["By r²SCAN+rVV10 at 250 °C its product mostly falls back, so its rate rests on the assumed further step, and would be higher if that is quicker.", "One of its bonds parts where no saddle was located, so its saddle is that of another stage.", "Bonds other than its own changed too, and the energies include that."]}}, "notes_on_the_results": {"doubts": ["The bound molecule has a bond far longer than in the gas (Ru–O, by 22%), so it's only loosely called whole."]}}, "SiO₂": {"whole_molecule": {"held_by": "no bond or hydrogen bond, going by distances", "shortest_distances_Å": {"its Ru to the face's O": 3.24}, "bader_charge_of_the_bound_molecule_e": -0.02, "binding_energy_eV": {"r²SCAN+rVV10": -0.64, "rev-vdW-DF2": -0.49, "optB88-vdW": -0.7, "HSE06-D3(BJ)": -0.7, "ωB97M-V": -0.62, "spread": "0.21 eV (33%)"}, "vibrations": "calculated", "desorption": {"log10_prefactor_per_second_at_250_C": 15.2, "log10_rate_constant_per_second": {"r²SCAN+rVV10": [8.9, 10.1, 10.9], "rev-vdW-DF2": [10.6, 11.5, 12.1], "optB88-vdW": [8.2, 9.5, 10.4], "HSE06-D3(BJ)": [8.2, 9.6, 10.5], "ωB97M-V": [9.1, 10.3, 11.1], "spread": [2.4, 2.0, 1.7]}}}, "fastest_reaction_by_r²SCAN+rVV10_at_250_C": {"equation": "O–H* + RuO₄ → O–RuO₃(OH)*", "doubts": ["Some of these results are doubtful; see the notes after them."], "sort": "addition of the face's O–H to its oxo ligand", "lengths_at_its_top_Å": {"O–H, parting": 1.39, "H–O, forming": 1.07, "Ru–O, forming": 2.22}, "bader_charge_of_the_gas's_atoms_at_its_end_e": -0.1, "reaction_energy_eV": {"r²SCAN+rVV10": 0.51, "rev-vdW-DF2": 0.62, "optB88-vdW": 0.41, "HSE06-D3(BJ)": 0.64, "ωB97M-V": 0.67, "spread": "0.26 eV (51%)"}, "vibrations": "calculated", "log10_prefactor_per_second_at_250_C": 11.0, "notes_on_the_results": {"doubts": ["By r²SCAN+rVV10 at 250 °C its product mostly falls back, so its rate rests on the assumed further step, and would be higher if that is quicker."]}}}}, "inhibitor_on_the_clean_surfaces": {"TiN(100)": {"whole_molecule": {"held_by": "1 bond between its P and the face's N and 3 bonds between its O and the face's Ti", "shortest_distances_Å": {"its P to the face's N": 1.66, "its O to the face's Ti": 2.11}, "its_most_stretched_bond": "P–O, by 15%", "bader_charge_of_the_bound_molecule_e": -0.02, "binding_energy_eV": {"r²SCAN+rVV10": -1.8, "rev-vdW-DF2": -1.46, "optB88-vdW": -1.58, "spread": "0.34 eV (19%)"}, "vibrations": "calculated", "desorption": {"log10_prefactor_per_second_at_250_C": 20.9, "log10_rate_constant_per_second": {"r²SCAN+rVV10": [0.8, 4.7, 7.3], "rev-vdW-DF2": [4.8, 7.9, 10.0], "optB88-vdW": [3.4, 6.7, 9.0], "spread": [4.0, 3.2, 2.7]}}}, "fastest_reaction_by_r²SCAN+rVV10_at_250_C": {"equation": "BuPO₃H₂ → O₂P(OH)Bu* + H*, by O–H scission, with the H going to the face's N", "doubts": ["Some of these results are doubtful; see the notes after them."], "sort": "scission of its O–H bond at the face's N", "bader_charge_of_the_gas's_atoms_at_its_end_e": -0.43, "reaction_energy_eV": {"r²SCAN+rVV10": -2.67, "rev-vdW-DF2": -2.26, "optB88-vdW": -2.5, "spread": "0.41 eV (15%)"}, "vibrations": "calculated", "notes_on_the_results": {"doubts": ["No barrier was found on the path to its product, so its rate is an upper limit."]}}, "notes_on_the_results": {"doubts": ["The bound molecule's P has become five-fold, by a covalent bond to the face's N. The binding includes that addition, and no barrier to it was searched for."]}}, "SiO₂": {"whole_molecule": {"held_by": "2 hydrogen bonds between its O and the face's H and 2 hydrogen bonds between its H and the face's O", "shortest_distances_Å": {"its O to the face's H": 1.61, "its H to the face's O": 1.77}, "bader_charge_of_the_bound_molecule_e": 0.02, "binding_energy_eV": {"r²SCAN+rVV10": -1.62, "rev-vdW-DF2": -1.52, "optB88-vdW": -1.73, "HSE06-D3(BJ)": -1.7, "ωB97M-V": -1.57, "spread": "0.21 eV (13%)"}, "vibrations": "calculated", "desorption": {"log10_prefactor_per_second_at_250_C": 20.7, "log10_rate_constant_per_second": {"r²SCAN+rVV10": [2.3, 5.8, 8.2], "rev-vdW-DF2": [3.5, 6.8, 9.0], "optB88-vdW": [1.0, 4.8, 7.3], "HSE06-D3(BJ)": [1.3, 5.0, 7.5], "ωB97M-V": [2.9, 6.3, 8.6], "spread": [2.5, 2.0, 1.7]}}}, "fastest_reaction_by_r²SCAN+rVV10_at_250_C": {"equation": "OH* + BuPO₃H₂ → O₂P(OH)Bu* + H₂O", "sort": "condensation of its O–H with the face's O–H group", "lengths_at_its_top_Å": {"O–H, parting": 1.57, "Si–O, parting": 2.0, "H–O, forming": 1.0, "Si–O, forming": 1.71}, "reaction_energy_with_the_by_product_in_the_gas_eV": {"r²SCAN+rVV10": -0.85, "rev-vdW-DF2": -0.8, "optB88-vdW": -0.96, "HSE06-D3(BJ)": -0.97, "ωB97M-V": -0.88, "spread": "0.17 eV (20%)"}, "the_same_with_the_product_settled_to_a_lower_form_which_the_rates_do_not_use_eV": {"r²SCAN+rVV10": -1.06, "rev-vdW-DF2": -1.01, "optB88-vdW": -1.19, "HSE06-D3(BJ)": -1.18, "ωB97M-V": -1.04, "spread": "0.18 eV (17%)"}, "desorption_barrier_of_the_by_product_eV": {"r²SCAN+rVV10": 0.46, "rev-vdW-DF2": 0.36, "optB88-vdW": 0.41, "HSE06-D3(BJ)": 0.38, "ωB97M-V": 0.41, "spread": "0.10 eV (22%)"}, "vibrations": "calculated", "log10_prefactor_per_second_at_250_C": 12.1}, "other_reactions": [{"equation": "BuPO₃H₂ → O₂P(OH)Bu* + H*, by O–H scission, opening one of the face's Si–O bonds", "doubts": ["Some of these results are doubtful; see the notes after them."], "r²SCAN+rVV10": {"reaction_energy_eV": -1.45}, "notes_on_the_results": {"doubts": ["At 250 °C its product mostly falls back.", "Its top has no imaginary vibration among the atoms that were moved, so it's very flat, or needs more of the face to move.", "Its reaction energy is that of a lower form of the product, to which no way was calculated."]}}]}}, "inhibitor_layers": {"TiN(100)": {"form": "a layer of PC₄H₁₀O₃ from BuPO₃H₂, held by O–Ti bonds (BuPO₃H₂ → PC₄H₁₀O₃* + ½ H₂)", "doubts": ["Some of these results are doubtful; see the notes after them."], "molecules_in_the_cell": 10, "molecules_per_nm2": 5.6, "height_Å": 8.7, "bonds_to_the_face": {"O–Ti": {"for_each_molecule": 2.0, "mean_Å": 2.04}}, "share_of_the_face_hidden_from_above": 1.0, "widest_opening_from_above_Å": 0.0, "widest_opening_with_one_missing_Å": 1.9, "energy_of_adding_the_first_eV": {"r²SCAN+rVV10": -3.25, "rev-vdW-DF2": -2.82, "optB88-vdW": -3.09, "spread": "0.43 eV (13%)"}, "loss_by_heat": {"equation": "2 PC₄H₁₀O₃* → PC₄H₁₀O₂* + PC₄H₉O₃* + HO*", "doubts": ["An acid's layer on a metal may also decompose by C–H scission, which wasn't searched, and so may go far sooner than this.", "Some of these results are doubtful; see the notes after them."], "reaction_energy_eV": {"r²SCAN+rVV10": 2.65, "rev-vdW-DF2": 2.56, "optB88-vdW": 2.51, "spread": "0.14 eV (5%)"}, "vibrations": "calculated and estimated", "notes_on_the_results": {"doubts": ["By r²SCAN+rVV10 at 250 °C its product mostly falls back, so its rate of crossing is an upper limit on its decomposing by this path.", "In 2 PC₄H₁₀O₃* → PC₄H₁₀O₂* + PC₄H₉O₃* + HO* nothing was followed to the gas. Its products lie where the path ended, which may be far above their lowest places. So the molecule may decompose nearly as fast as it crosses that top."]}}, "loss_by_H₂": {"equation": "C₄H₁₀O₃P* + H₂ → BuPO₃H₂ + H*", "doubts": ["Some of these results are doubtful; see the notes after them."], "note": "In r²SCAN+rVV10 its top is crossed far faster than this, and the rate is set by the escape of what leaves.", "reaction_energy_with_the_by_product_adsorbed_eV": {"r²SCAN+rVV10": 2.33, "rev-vdW-DF2": 2.24, "optB88-vdW": 2.33, "spread": "0.09 eV (4%)"}, "vibrations": "calculated", "notes_on_the_results": {"doubts": ["A stretch of its way has no located saddle, and a higher one may lie there.", "This is of H₂'s binding. No bound state of the whole molecule was found."]}}, "notes_on_the_results": {"doubts": ["The program warned of the cell with 6 molecules (density in vacuum).", "The program warned of the cell with 7 molecules (density in vacuum).", "The program warned of the cell with 8 molecules (density in vacuum).", "The program warned of the cell with 9 molecules (density in vacuum).", "The program warned of the cell with 10 molecules (density in vacuum).", "The program warned of the cell with 11 molecules (density in vacuum).", "The program warned of the layer with a hole (density in vacuum)."]}}, "SiO₂": {"form": "a layer of PC₄H₁₀O₃ from BuPO₃H₂, held by O–Si bonds, in place of some of the face's OH (BuPO₃H₂ + OH* → PC₄H₁₀O₃* + H₂O)", "molecules_in_the_cell": 5, "molecules_per_nm2": 3.4, "height_Å": 6.0, "bonds_to_the_face": {"O–Si": {"for_each_molecule": 1.0, "mean_Å": 1.62}}, "hydrogen_bonds": {"the face's O–H to its O": {"for_each_molecule": 0.2, "mean_Å": 1.59}, "its O–H to the face's O": {"for_each_molecule": 0.2, "mean_Å": 1.89}}, "share_of_the_face_hidden_from_above": 0.88, "widest_opening_from_above_Å": 2.2, "widest_opening_with_one_missing_Å": 2.9, "face's_protons_left_in_the_cell": {"O–H": 1}, "energy_of_adding_the_first_eV": {"r²SCAN+rVV10": -1.03, "rev-vdW-DF2": -1.0, "optB88-vdW": -1.17, "HSE06-D3(BJ)": -1.16, "ωB97M-V": -1.01, "spread": "0.17 eV (17%)"}, "loss_by_heat": {"equation": "C₄H₁₀O₃P* + H* → BuPO₃H₂", "doubts": ["Some of these results are doubtful; see the notes after them."], "note": "In r²SCAN+rVV10 its top is crossed far faster than this, and the rate is set by the escape of what leaves.", "reaction_energy_with_the_by_product_in_the_gas_eV": {"r²SCAN+rVV10": 3.76, "rev-vdW-DF2": 3.46, "optB88-vdW": 3.73, "HSE06-D3(BJ)": 3.72, "ωB97M-V": 3.72, "spread": "0.30 eV (8%)"}, "vibrations": "calculated", "notes_on_the_results": {"doubts": ["The layer is crowded, in that its weakest molecule gains 0.4 eV less than a lone one in r²SCAN+rVV10. Any one molecule's loss can relieve that, so a fast loss may only thin the layer.", "At the end of the path of C₄H₁₀O₃P* + H* → BuPO₃H₂, what should leave has given a proton away, and is still bonded to the face's Si. So that state isn't the equation's products, and no energy is given for those on the surface."]}}, "loss_by_H₂": {"equation": "C₄H₁₀O₃P* + H₂ → BuPO₃H₂ + H*", "doubts": ["Some of these results are doubtful; see the notes after them."], "vibrations": "calculated", "notes_on_the_results": {"doubts": ["The layer is crowded, in that its weakest molecule gains 0.4 eV less than a lone one in r²SCAN+rVV10. Any one molecule's loss can relieve that, so a fast loss may only thin the layer."]}}}}, "precursor_on_a_full_layer": {"TiN(100)": {"cell": "1.78 nm², with 340 atoms in the slab and its layer, 2×2 k-points and a cutoff of 540 eV", "doubts": ["Some of these results are doubtful; see the notes after them."], "whole_molecule": {"held_by": "the charge that it has traded with the surface, with no bond or hydrogen bond, going by distances", "shortest_distances_Å": {"its O to an inhibitor's H": 2.27}, "height_of_its_Ru_above_the_undisturbed_layer's_highest_heavy_atom_Å": 2.2, "bader_charge_of_the_bound_molecule_e": -0.48, "binding_energy_eV": {"r²SCAN+rVV10": -0.85, "rev-vdW-DF2": -0.66, "optB88-vdW": -0.83, "spread": "0.19 eV (22%)"}, "vibrations": "estimated", "desorption": {"log10_prefactor_per_second_at_250_C": 15.4, "log10_rate_constant_per_second": {"r²SCAN+rVV10": [6.6, 8.3, 9.4], "rev-vdW-DF2": [8.8, 10.1, 11.0], "optB88-vdW": [6.9, 8.5, 9.6], "spread": [2.2, 1.8, 1.6]}}}, "fastest_reaction_by_r²SCAN+rVV10_at_250_C": {"equation": "[C₄H₉O₃P]H* + RuO₄ → [C₄H₉O₃P]ORuO₂(OH)*, where the inhibitor's group is in square brackets", "doubts": ["Some of these results are doubtful; see the notes after them."], "sort": "an attack at a C–H bond of the inhibitor's, whose carbon is bonded to C", "lengths_at_its_top_Å": {"C–H, parting": 1.49, "H–O, forming": 1.09, "C–O, forming": 2.25}, "reaction_energy_eV": {"r²SCAN+rVV10": -1.6, "rev-vdW-DF2": -1.2, "optB88-vdW": -1.35, "spread": "0.40 eV (25%)"}, "vibrations": "estimated", "log10_prefactor_per_second_at_250_C": 10.8, "notes_on_the_results": {"doubts": ["Its saddle wasn't followed down to the reactants and the products."]}}, "other_reactions": [{"equation": "RuO₄ → RuO₃* + O*", "doubts": ["Some of these results are doubtful; see the notes after them."], "notes_on_the_results": {"doubts": ["No path was found.", "The potential found no structure in which its bonds could be held half made."]}}], "notes_on_the_results": {"doubts": ["The bound precursor is partly or wholly an ion, with no bond to the face or the layer. Such ions repel, so this binding holds only for about one to a cell, and doesn't show that they would fill the sites. No hybrid checked that transfer of charge, which semilocal functionals tend to overstate."]}}, "SiO₂": {"whole_molecule": {"held_by": "no bond or hydrogen bond, going by distances", "shortest_distances_Å": {"its Ru to an inhibitor's O": 3.07}, "height_of_its_Ru_above_the_undisturbed_layer's_highest_heavy_atom_Å": -2.6, "bader_charge_of_the_bound_molecule_e": -0.04, "binding_energy_eV": {"r²SCAN+rVV10": -0.72, "rev-vdW-DF2": -0.54, "optB88-vdW": -0.74, "HSE06-D3(BJ)": -0.7, "spread": "0.20 eV (28%)"}, "vibrations": "estimated", "desorption": {"log10_prefactor_per_second_at_250_C": 15.4, "log10_rate_constant_per_second": {"r²SCAN+rVV10": [9.4, 10.6, 11.4], "rev-vdW-DF2": [11.6, 12.3, 12.8], "optB88-vdW": [9.2, 10.4, 11.2], "HSE06-D3(BJ)": [9.7, 10.8, 11.5], "spread": [2.4, 1.9, 1.6]}}}, "fastest_reaction_by_r²SCAN+rVV10_at_250_C": {"equation": "[C₄H₉O₃P]H* + RuO₄ → [C₄H₉O₃P]ORuO₂(OH)*, where the inhibitor's group is in square brackets", "sort": "an attack at a C–H bond of the inhibitor's, whose carbon is bonded to C", "lengths_at_its_top_Å": {"C–H, parting": 1.44, "H–O, forming": 1.15, "C–O, forming": 2.44}, "reaction_energy_eV": {"r²SCAN+rVV10": -1.29, "rev-vdW-DF2": -0.96, "optB88-vdW": -1.1, "HSE06-D3(BJ)": -2.01, "spread": "1.05 eV (81%)"}, "vibrations": "calculated and estimated", "log10_prefactor_per_second_at_250_C": 12.2}, "other_reactions": [{"equation": "O–H* + RuO₄ → O–RuO₃(OH)*", "doubts": ["Some of these results are doubtful; see the notes after them."], "r²SCAN+rVV10": {"reaction_energy_eV": 1.35}, "notes_on_the_results": {"doubts": ["At 250 °C its product mostly falls back.", "Other bonds changed too, or an inhibitor was pushed up, and the energies include that."]}}]}}, "precursor_on_a_layer_with_one_molecule_missing": {"TiN(100)": {"cell": "1.78 nm², with 322 atoms in the slab and its layer, 2×2 k-points and a cutoff of 540 eV", "doubts": ["Some of these results are doubtful; see the notes after them."], "not_searched": ["No further reaction was searched, since in the learned potential the precursor reacts freely with the face itself."], "whole_molecule": {"held_by": "the charge that it has traded with the surface, with hydrogen bonding of its O to an inhibitor's H", "shortest_distances_Å": {"its O to an inhibitor's H": 1.49}, "height_of_its_Ru_above_the_undisturbed_layer's_highest_heavy_atom_Å": -1.0, "bader_charge_of_the_bound_molecule_e": -0.87, "binding_energy_eV": {"r²SCAN+rVV10": -1.53, "rev-vdW-DF2": -1.06, "optB88-vdW": -1.36, "spread": "0.47 eV (31%)"}, "vibrations": "estimated", "desorption": {"log10_prefactor_per_second_at_250_C": 15.4, "log10_rate_constant_per_second": {"r²SCAN+rVV10": [-1.5, 1.8, 3.9], "rev-vdW-DF2": [4.1, 6.3, 7.7], "optB88-vdW": [0.5, 3.4, 5.3], "spread": [5.6, 4.5, 3.8]}}}, "notes_on_the_results": {"doubts": ["The bound precursor is partly or wholly an ion, with no bond to the face or the layer. Such ions repel, so this binding holds only for about one to a cell, and doesn't show that they would fill the sites. No hybrid checked that transfer of charge, which semilocal functionals tend to overstate."]}}, "SiO₂": {"whole_molecule": {"held_by": "no bond or hydrogen bond, going by distances", "shortest_distances_Å": {"its Ru to the face's O": 3.29}, "height_of_its_Ru_above_the_undisturbed_layer's_highest_heavy_atom_Å": -4.6, "bader_charge_of_the_bound_molecule_e": -0.05, "binding_energy_eV": {"r²SCAN+rVV10": -0.65, "rev-vdW-DF2": -0.45, "optB88-vdW": -0.78, "HSE06-D3(BJ)": -0.69, "spread": "0.33 eV (51%)"}, "vibrations": "estimated", "desorption": {"log10_prefactor_per_second_at_250_C": 15.4, "log10_rate_constant_per_second": {"r²SCAN+rVV10": [9.0, 10.2, 11.1], "rev-vdW-DF2": [11.3, 12.1, 12.6], "optB88-vdW": [7.4, 8.9, 10.0], "HSE06-D3(BJ)": [8.5, 9.9, 10.7], "spread": [3.9, 3.2, 2.6]}}}, "fastest_reaction_by_r²SCAN+rVV10_at_250_C": {"equation": "[C₄H₉O₃P]H* + RuO₄ → [C₄H₉O₃P]ORuO₂(OH)*, where the inhibitor's group is in square brackets", "sort": "an attack at a C–H bond of the inhibitor's, whose carbon is bonded to C and P", "lengths_at_its_top_Å": {"C–H, parting": 1.49, "H–O, forming": 1.12, "C–O, forming": 2.47}, "reaction_energy_eV": {"r²SCAN+rVV10": -1.31, "rev-vdW-DF2": -0.97, "optB88-vdW": -1.27, "HSE06-D3(BJ)": -2.08, "spread": "1.11 eV (85%)"}, "vibrations": "calculated and estimated", "log10_prefactor_per_second_at_250_C": 12.0}, "other_reactions": [{"equation": "O–H* + RuO₄ → O–RuO₃(OH)*", "doubts": ["Some of these results are doubtful; see the notes after them."], "r²SCAN+rVV10": {"reaction_energy_eV": 0.62}, "notes_on_the_results": {"doubts": ["At 250 °C its product mostly falls back.", "Its saddle wasn't followed down to the reactants and the products."]}}]}}, "comparison": {"about": "These are calculated steps on ideal slabs, and no forecast of whether or where a film grows, even where the methods agree. A rule that we built on such steps called 22 of 50 published cases of selective deposition rightly (44%), where always saying “no selectivity” gets 25. What follows comes from the same states as the rates above. The precursor's uptake is how often an empty site gains it for at least a second. Where the bound molecule stays that long, every collision is assumed to count, less any that a calculated saddle before that state turns back. Otherwise it's the collisions times the chance of its likeliest reaction that leaves its central atom there. It has a range where a product can fall back or carry that atom off, or where the whole molecule, if it ignored its neighbours, would fill most sites but leaves within a second, as the further step that uses that state up takes a second or no time. Where r²SCAN+rVV10 has a by-product leave within that second, its calculated exit is the further step, and gives no range. By our own criterion the inhibitor stays where a lone molecule takes the layer's form within 100 s at 100 Pa, and then can't return to the gas within a second. A form that loses an H to a metal, or an acidic one to a bare metallic nitride's N or a metal's adsorbed O (whose hop to the metal is assumed), stays instead unless it's over 0.2 eV uphill in free energy, with that H adsorbed or gone as H₂ at 0.1 Pa, and always where we lack the H's energy. The layer is then taken to be complete, unless heat removes one of its molecules, or takes one over the top of a scission on a metal (other than a β hydrogen's), within a second, which may only thin it, and the precursor then has no rate. Nor has it where a form that wouldn't last crosses such a top, or loses one of two fragments other than H, sooner than it returns to the gas. Otherwise, where no form stays the surface is taken to be clean, though a few molecules may still break there, and where only another form does, whose layer wasn't calculated, the precursor has no rate. A layer is full by our own cut-off on what a further molecule gains, and a missing molecule's site is as it was before the inhibitor came. Further bonds, cross-links and reactions of a molecule's leftover ligands are left out, and only a few sorts of loss were searched. A form that has given off a by-product is assumed not to return, though on a hydroxylated oxide it might, by taking a neighbouring OH's proton.", "the_inhibitor's_fate": {"TiN(100)": {"note": "These leave out a possible way of decomposing, which wasn't searched.", "r²SCAN+rVV10": ["stays", "stays", "stays"], "rev-vdW-DF2": ["stays", "stays", "stays"], "optB88-vdW": ["stays", "stays", "stays"]}, "SiO₂": {"r²SCAN+rVV10": ["stays", "stays", "stays"], "rev-vdW-DF2": ["stays", "stays", "stays"], "optB88-vdW": ["stays", "stays", "stays"], "HSE06-D3(BJ)": ["stays", "stays", "stays"], "ωB97M-V": ["stays", "stays", "stays"]}}, "log10_of_the_precursor's_uptake_on_TiN(100)_over_that_on_SiO₂": {"without the inhibitor": {"r²SCAN+rVV10": ["11.3 to 23.4", "10.0 to 22.0", "9.1 to 21.1"], "rev-vdW-DF2": ["12.2 to 24.7", "10.7 to 23.1", "9.6 to 21.9"], "optB88-vdW": ["10.1 to 22.2", "9.0 to 21.1", "8.2 to 20.3"], "spread": [2.5, 2.0, 1.6]}}, "at_250_C": {"the inhibitor": "By r²SCAN+rVV10, on TiN(100) the inhibitor stays, and on SiO₂ it stays. On TiN(100) the layer may decompose far sooner than calculated, by a scission that wasn't searched.", "without the inhibitor": "By r²SCAN+rVV10, on TiN(100) the precursor binds by 8.8 eV and stays, and is assumed to be taken up at every collision, which is an upper limit, as any barrier on its way in is left out. On TiN(100) its bound state already has a bond far longer than in the gas, and so is partly reacted. On SiO₂ the precursor is taken up by reacting (O–H* + RuO₄ → O–RuO₃(OH)*), at under 10^-10 s⁻¹, or at about 10^-6 s⁻¹ if that product, which can fall back, is used up at once. Its calculated uptake is at least tenfold faster on TiN(100) by all 3 methods."}}, "run_times": {"about": "Measured hours of all the calculations that this pair draws on, most of which other records share. A card is a GPU.", "programs": ["dft", "dft", "PET-MAD-S 1.6.0", "dft-python", "simple-dftd3 1.7"], "r²SCAN+rVV10": {"core_hours": 2497.36}, "rev-vdW-DF2": {"core_hours": 281.76}, "optB88-vdW": {"core_hours": 293.35}, "HSE06-D3(BJ)": {"core_hours": 2.52, "card_hours": 0.27}, "ωB97M-V": {"core_hours": 3.42, "card_hours": 0.34}, "searches, and other runs": {"core_hours": 1498.38, "card_hours": 0.27}}}